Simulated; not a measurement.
{"property": "how strain changes a hop's barrier", "host": "monoclinic ZrO2", "formula": "ZrO2", "defect": "an interstitial Li", "symbol": "Li_i", "method": "Plane-wave PAW DFT, in a supercell of 144 sites with one k-point away from Γ, Gaussian smearing of 0.01 eV and no symmetry, at 0 K and without vibrations, dispersion or spin–orbit coupling. The starts are the lowest form and the highest saddle of the lowest path for long-range travel that a search with elastic bands had found in r²SCAN, without strain and with an older build. r²SCAN relaxed the atoms to 0.005 eV/Å without strain, and to 0.01 at each strain of the series. The saddle, to twice those forces, came from a minimum-mode search that tested its curvature and order once but not its ends, and was mostly followed by relaxations across that mode and our own Newton steps along it. HSE06 and PBEsol each moved the atoms again, without strain. Each method has its own lattice and elastic constants, and its cutoff's middle is 570 eV in r²SCAN, 510 eV in HSE06 and 510 eV in PBEsol. Each relaxed cell was searched for lower electronic states. A strained one starts from the unstrained structure and magnetic order, so another form may come lower under strain. Dipoles come from the stress less the perfect supercell's, averaged over the defect's own symmetry. Charged formation energies have Kumagai and Oba's correction, with r²SCAN's static permittivity and its slope in the strain. Their dipoles take the band edge's own slope, in place of the program's estimated offset. A barrier is a plain difference of energies.", "known_error": "This kind missed its check against measurements. The main methods missed five measured migration volumes, all small, by 93% of their mean size on average. Only one was in a host with a gap, germanium, where r²SCAN has the right sign but over twice the size. No saddle's anisotropy was checked. A migration volume can depend on the supercell's size, mostly in oxides and Ge. In r²SCAN a larger supercell changed 13 of 77 migration volumes by over 10% and 0.5 Å³, with a median of 19% among those. Ten of them were among the 32 in oxides, and two among the five in Ge.", "definitions": "Strain and stress are positive in tension. The conventional cell's a lies along x and its b in the plane of x and y, and tensors are listed as xx, yy, zz, yz, xz and xy. The elastic dipole is minus the formation energy's slope in the strain, with the atoms' chemical potentials fixed. The relaxation volume is that energy's slope in the pressure, where 1 Å³ is 6.24 meV/GPa. It's the crystal's change of volume at a fixed number of sites. An atom's listed neighbours are only its nearest, and may leave out bonds that are over about a tenth longer. A charged defect's values depend on where its electrons go, and have the Fermi level tied to the valence band's top unless they name the conduction band. Where a strain splits either edge, dipoles and slopes take its mean. The barrier is the saddle's energy over the lowest form's, which needn't lie beside it, and leaves out the defect's formation. The migration dipole is the saddle's less the mean over the lowest form's orientations, and a positive migration volume means that pressure raises the barrier. Under biaxial strain the crystal is a film on the named plane with a free face, and under uniaxial stress a bar along the named direction with free sides, both by linear elasticity.", "notes": ["Another form lay within 0.15 eV of the lowest, and could fall below it under strain.", "This charge needn't be the stable one at a given Fermi level.", "Without strain, one such path runs only within one plane, or any equivalent one, and the search found none as low that spreads further.", "At a biaxial strain of -2% in r²SCAN, the lowest form may have changed its form, as an atom moved 0.45 Å."], "host_crystal": {"space_group": "P2_1/c", "a_b_c_Å": {"r²SCAN": [5.153, 5.225, 5.33], "HSE06": [5.15, 5.197, 5.323], "PBEsol": [5.128, 5.211, 5.296]}, "β_in_r²SCAN_degrees": 99.4, "volume_per_atom_Å3": {"r²SCAN": 11.8, "HSE06": 11.71, "PBEsol": 11.63}, "bulk_modulus_GPa": {"r²SCAN": 176, "HSE06": 203, "PBEsol": 170}, "elastic_constants_in_r²SCAN_GPa": {"C11": 320, "C12": 175, "C13": 88, "C15": 48, "C22": 399, "C23": 166, "C25": -6, "C33": 248, "C35": 9, "C44": 86, "C46": -10, "C55": 89, "C66": 130}, "band_gap_eV": {"r²SCAN": 4.15, "HSE06": 5.3, "PBEsol": 3.59}, "gap_under_pressure_meV_per_GPa": {"r²SCAN": 0.8, "HSE06": -3.6, "PBEsol": 6.0}}, "lowest_form": {"charge": 1, "net_spin_μB": 0, "structure_in_r²SCAN": {"point_group_within_0.1_Å": "1", "in_words": "One Li lies between the sites, with 2 O at 1.80 to 1.87 Å, 2 O at 2.05 to 2.15 Å, 1 Zr at 2.44 Å and 1 Zr at 2.61 Å.", "nearest_atoms_Å": ["Li 0.00 0.00 0.00", "O 0.95 -1.43 -0.56", "O 0.39 1.09 -1.47", "O -1.80 -0.91 0.39", "O 0.47 -0.54 2.03", "Zr -1.35 0.57 1.96", "Zr 2.26 0.07 -1.32"]}, "Bader_charges_and_volumes_in_r²SCAN": "Li +0.87 e and 2.7 Å³; the perfect host's O -1.34 e and 12.7 Å³; the perfect host's Zr +2.69 e and 10.0 Å³", "elastic_dipole_eV": {"r²SCAN": [0.1, 4.2, 2.6, 1.2, -3.5, -3.0], "HSE06": [0.8, 4.1, 4.2, 1.2, -3.5, -3.0], "PBEsol": [-0.2, 4.3, 2.2, 1.2, -3.2, -2.8]}, "relaxation_volume_Å3": {"r²SCAN": 2.3, "HSE06": 2.7, "PBEsol": 2.1}, "relaxation_volume_with_the_Fermi_level_at_the_conduction_band_Å3": {"r²SCAN": 2.5, "HSE06": 2.2, "PBEsol": 3.1}}, "saddle": {"charge": 1, "net_spin_μB": 0, "structure_in_r²SCAN": {"point_group_within_0.1_Å": "1", "in_words": "One Li lies between the sites, with 3 O at 1.69 to 1.75 Å, 1 O at 2.01 Å and 3 Zr at 2.36 to 2.42 Å.", "nearest_atoms_Å": ["Li 0.00 0.00 0.00", "O -0.72 0.56 -1.42", "O 1.69 0.20 0.27", "O -1.16 -0.40 1.26", "O -0.13 -1.97 -0.41", "Zr 0.61 -1.57 1.65", "Zr -2.03 -1.07 -0.74", "Zr 1.12 1.75 -1.24"]}, "Bader_charges_and_volumes_in_r²SCAN": "Li +0.85 e and 2.3 Å³", "elastic_dipole_eV": {"r²SCAN": [2.6, 10.5, 5.8, -4.5, 0.8, 4.4], "HSE06": [3.4, 10.7, 7.7, -4.7, 0.3, 4.6], "PBEsol": [2.6, 10.4, 5.6, -4.4, 1.3, 4.2]}, "relaxation_volume_Å3": {"r²SCAN": 3.9, "HSE06": 5.0, "PBEsol": 3.8}, "relaxation_volume_with_the_Fermi_level_at_the_conduction_band_Å3": {"r²SCAN": 4.0, "HSE06": 4.4, "PBEsol": 4.7}}, "hop": {"largest_moves_between_its_ends": "Li by (0.4, -1.7, -2.6) Å", "barrier_eV": {"r²SCAN": 1.11, "HSE06": 1.13, "PBEsol": 1.13}, "migration_dipole_eV": {"r²SCAN": [2.5, 6.3, 3.3, -4.5, 4.4, 4.4], "HSE06": [2.6, 6.6, 3.5, -4.7, 3.9, 4.6], "PBEsol": [2.7, 6.1, 3.5, -4.4, 4.6, 4.2]}, "migration_volume_Å3": {"r²SCAN": 1.6, "HSE06": 2.2, "PBEsol": 1.6}, "slopes_of_the_barrier": {"meV_per_%_of_biaxial_strain": {"(0 0 1)": {"r²SCAN": -38, "HSE06": -44, "PBEsol": -39}}, "meV_per_%_of_strain_under_uniaxial_stress": {"[1 0 0]": {"r²SCAN": 28, "HSE06": 24, "PBEsol": 26}}}, "classical_rates_with_an_assumed_prefactor_of_1e13_per_s": {"at_400_°C": {"log10_of_hops_per_s": {"r²SCAN": 4.7, "HSE06": 4.6, "PBEsol": 4.5}, "factor_at_1_GPa_of_pressure": {"r²SCAN": 0.84, "HSE06": 0.79, "PBEsol": 0.84}, "range_of_the_methods_in_decades": 0.2}}}, "agreement_of_the_methods": "Each of the defect's volumes and slopes has 3 methods. Of the 7 that aren't close to zero, they agree on every sign, and their range is a median 22% of the largest size.", "series_in_r²SCAN": {"hydrostatic_pressure": {"volume_change_%": [-1.5, 0.0, 1.5], "pressure_GPa": [2.44, 0.0, -2.84], "lowest_form": {"mean_distance_from_Li_to_its_2_nearest_O_Å": [1.827, 1.836, 1.835]}, "saddle": {"mean_distance_from_Li_to_its_3_nearest_O_Å": [1.721, 1.721, 1.725]}, "barrier_eV": [1.131, 1.11, 1.08]}, "biaxial_strain_on_(0 0 1)": {"strain_%": [-2.0, -1.0, 0.0, 1.0, 2.0], "stress_GPa": [-7.99, -4.03, 0.0, 3.92, 7.67], "volume_change_per_unit_strain": 0.99, "lowest_form": {"mean_distance_from_Li_to_its_2_nearest_O_Å": [1.808, 1.831, 1.836, 1.833, 1.829]}, "saddle": {"mean_distance_from_Li_to_its_3_nearest_O_Å": [1.703, 1.713, 1.721, 1.731, 1.741]}, "barrier_eV": [1.213, 1.151, 1.11, 1.073, 1.04]}, "uniaxial_stress_along_[1 0 0]": {"strain_%": [-1.0, 0.0, 1.0], "stress_GPa": [-2.08, 0.0, 2.22], "volume_change_per_unit_strain": 0.52, "lowest_form": {"mean_distance_from_Li_to_its_2_nearest_O_Å": [1.832, 1.836, 1.841]}, "saddle": {"mean_distance_from_Li_to_its_3_nearest_O_Å": [1.72, 1.721, 1.723]}, "barrier_eV": [1.08, 1.11, 1.137]}}, "run_times": ["r²SCAN relaxation and search for lower states of the perfect supercell, in the DFT code (144 atoms): 147 s on 8 vCPUs (AMD EPYC).", "r²SCAN relaxation and search for lower states, in the DFT code (145 atoms): 196 s on 8 vCPUs (AMD EPYC).", "r²SCAN relaxations and searches for lower states under strain of the perfect supercell, in the DFT code, 3 runs (144 atoms): 333 to 593 s each on 8 vCPUs (AMD EPYC).", "r²SCAN relaxations and searches for lower states under strain, in the DFT code (145 atoms): 2,057 s on 8 vCPUs (AMD EPYC).", "r²SCAN saddle search and search for lower states, in the DFT code (145 atoms): 587 s on 8 vCPUs (AMD EPYC).", "r²SCAN saddle searches and searches for lower states under strain, in the DFT code (145 atoms): 1,657 s on 8 vCPUs (AMD EPYC).", "HSE06 relaxation and search for lower states of the perfect supercell, in the DFT code (144 atoms): 37 s on one H200.", "HSE06 relaxation and search for lower states, in the DFT code (145 atoms): 38 s on one H100.", "HSE06 saddle search and search for lower states, in the DFT code (145 atoms): 39 s on one H100.", "PBEsol relaxation and search for lower states of the perfect supercell, in the DFT code (144 atoms): 89 s on 8 vCPUs (AMD EPYC).", "PBEsol relaxation and search for lower states, in the DFT code (145 atoms): 119 s on 8 vCPUs (AMD EPYC).", "PBEsol saddle search and search for lower states, in the DFT code (145 atoms): 142 s on 8 vCPUs (AMD EPYC)."]}